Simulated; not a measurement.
{"film": "amorphous In–Ga–Zn oxide (In:Ga:Zn = 2:1:3)", "defect": "one added H", "method": "Plane-wave PAW DFT in VASP 6.6.1, with the potentials In_d, Ga_d_GW, Zn, O and H, at 450 eV, in a periodic amorphous cell of about 72 metal atoms, made self-consistent at the one k-point (¼, ¼, ¼). Each run begins with a rough one in PBEsol, which in a charged cell gives a BRMIX warning, as it starts from neutral atoms. Every run is a single point at a structure that r²SCAN relaxed in our DFT code, in a cell that a learned potential had quenched. A defect's structure is a minimum from a search about one site. It needn't be the lowest there, nor its charge the stable one. The cell has one defect for about 100 O, and a uniform background cancels any charge. Its O are matched to the perfect film's by the least movement, which also names any vacant site, and a distance from the defect is from the nearest of that site and its H. r²SCAN and LAK are meta-GGAs, and HSE06 is a screened hybrid. A quadrupole coupling, as NMR sees it, is C_Q = eQV_zz/h, where V_zz is the largest principal value in size of the electric field gradient at the nucleus, with the atoms at rest and no spin. η is that tensor's asymmetry, from 0 to 1, and near 1 the sign of C_Q means little. Q is 2.85783 for ²H, −25.58 for ¹⁷O, 772 for ¹¹⁵In, 107 for ⁷¹Ga and 122 for ⁶⁷Zn, in mb (Pyykkö, Mol. Phys. 116, 1328, 2018), the last good to 8%. The cores are frozen, so their polarisation is left out. The atoms described are any H, any hydroxyl's O, the nearest metal to any H on metal and, where electrons are trapped, the nearby metal or pair of metals whose spheres gain most s electrons in r²SCAN. Beside an H, those must also match the metals that hold the electrons in our DFT code. If that leaves no O or no metal, the most changed one is added, which is that within 4 Å whose 1s level the defect moves most, up or down. In, Ga and Zn count as bonded to O within 2.65, 2.35 and 2.5 Å, and to H within 2.45, 2.2 and 2.25, and H to O within 1.3.", "film's_making": "The film is modelled by 7 cubic, periodic and stoichiometric cells of 162 atoms, with no surface and no hydrogen of their own. A learned potential cooled each from a melt, at 10 K/ps from 1,900 to 700 K, at no pressure. 3 more of this film's cells were dropped for beginning to crystallise. r²SCAN relaxed the cells to zero pressure, though a cube keeps a shear stress of about 1 GPa, and aged them: it put a vacancy (neutral, and +2) or a proton at each O, or a hydride beside each metal atom, relaxed, undid that and relaxed again, and kept any form that was over 0.04 eV lower with no O–O or metal–metal bond. A wider search can still find lower ones. A sputtered or ALD film isn't made so, and its structure may differ.", "known_errors": "Against PySCF's r²SCAN with all electrons in 11 small molecules, the gradients at In, Ga and Zn were on average 10 to 12% too small with the usual potentials, and 2 to 4% with semicore ones, which free the next s and p shells. With either they were about 4% too small at O, and 3% too large at H. In four cells of amorphous InGaZnO₄, semicore potentials raised In's by 10%, Ga's by 9% and Zn's by 4%. No value here is corrected for that. In five defects' cells with the usual potentials, a cutoff of 600 eV or four k-points moved an element's in r²SCAN by under 1% on average. No larger cell was tried, and no second code has repeated a film.", "lab_check": "Against seven measured couplings of Zn, Ga and O in crystalline oxides and hydroxides, r²SCAN's median miss was 20%, which misses our bar of 15%, LAK's 20% and HSE06's 18%. r²SCAN's were 20 to 26% too small at three Ga, 43% at the one Zn, and up to 17% too large at three O. With semicore potentials, which we tried afterwards, its median miss was 18%. We found none at In or H, or in a film.", "series": "Quadrupole couplings: added H atoms in amorphous In–Ga–Zn oxide (In:Ga:Zn = 2:1:3)", "cell": {"name": "cell 6, site 136", "atoms_with_no_defect": "In24 Ga12 Zn36 O90", "side_Å": 12.56, "film's_density_g/cm³": 6.06}, "charge": "+1", "hydrogen_is": "a hydroxyl", "atoms_within_4_Å_of_the_defect_or_described_below,_by_their_numbers_in_this_cell,_xyz_in_Å": "H 162: 0.00 0.00 0.00; O 74: -0.52 -0.52 -0.64; O 109: 1.41 1.34 -0.49; In 0: 1.26 -0.12 -2.13; O 156: 0.31 0.81 2.35; Zn 45: -0.31 -1.02 2.37; In 5: -2.61 -0.06 -0.32; Zn 55: -0.15 2.71 -0.41; Zn 64: 2.01 1.12 1.51; In 2: 0.01 -2.65 -0.85; O 90: 0.21 -2.53 1.26; O 81: -1.86 1.96 -1.06; O 132: 2.14 -1.78 -0.87; O 116: -2.58 0.75 1.61; Zn 44: -1.33 2.07 2.13; Zn 48: 2.30 -2.30 1.27; O 136: 3.12 -0.51 1.49; O 125: 0.35 -2.04 -2.88; Zn 67: 3.59 -0.33 -0.49; O 76: -2.52 -0.57 -2.70; O 138: 0.21 0.69 -3.71; O 130: -3.26 -1.86 0.54; In 19: -1.70 1.39 -3.15", "nuclei": [{"nucleus": "²H of atom 162", "is": "a hydroxyl's H", "neighbours_(and_how_many_O_each_metal_has)": "nearest O at 0.975 and 2.00 Å; its O has In at 2.16 Å (6 O), In at 2.20 Å (6 O), In at 2.36 Å (6 O)", "C_Q_MHz": {"r²SCAN": 0.266, "LAK": 0.266, "HSE06": 0.268}, "η": {"r²SCAN": 0.05, "LAK": 0.05, "HSE06": 0.05}}, {"nucleus": "¹⁷O of atom 74", "is": "a hydroxyl's O", "neighbours_(and_how_many_O_each_metal_has)": "In at 2.16 Å (6 O), In at 2.20 Å (6 O), In at 2.36 Å (6 O); H at 0.975 Å", "from_the_defect_Å": 0.98, "in_the_perfect_film": "In at 2.09 Å (6 O), In at 2.13 Å (6 O), In at 2.28 Å (6 O), Zn at 2.32 Å (4 O)", "moved_from_there_Å": 0.26, "in_the_perfect_film_in_r²SCAN": {"C_Q_MHz": -2.68, "η": 0.29}, "C_Q_MHz": {"r²SCAN": -6.01, "LAK": -6.35, "HSE06": -5.95}, "η": {"r²SCAN": 0.64, "LAK": 0.56, "HSE06": 0.68}}, {"nucleus": "¹¹⁵In of atom 2", "is": "the most changed metal within 4 Å", "neighbours": "O at 2.12, 2.12, 2.15, 2.15, 2.20 and 2.30 Å; nearest metal Zn at 3.02 Å", "from_the_defect_Å": 2.78, "in_the_perfect_film": "O at 2.12, 2.13, 2.14, 2.16, 2.16 and 2.38 Å; nearest metal Zn at 3.00 Å", "moved_from_there_Å": 0.08, "in_the_perfect_film_in_r²SCAN": {"C_Q_MHz": 177, "η": 0.49}, "C_Q_MHz": {"r²SCAN": -105, "LAK": -104, "HSE06": -109}, "η": {"r²SCAN": 0.71, "LAK": 0.7, "HSE06": 0.69}}], "other_atoms_within_4_Å": {"columns": "the atom (and its neighbours), its distance from the defect in Å, C_Q in MHz in the perfect film in r²SCAN, the same here in r²SCAN, LAK and HSE06, and η here in r²SCAN", "rows": ["O 109 (InZn3) 2.00 2.87 2.44 2.31 2.59 0.80", "In 0 (6 O) 2.48 -102 -162 -159 -169 0.38", "O 156 (Zn4) 2.51 2.56 -2.26 -2.20 -2.28 0.75", "Zn 45 (3 O, was 4 O) 2.60 33.4 48.5 49.6 49.4 0.13", "In 5 (6 O) 2.63 125 50 -49 -53 0.96", "Zn 55 (4 O) 2.75 -19.2 -21.1 -21.5 -21.9 0.56", "Zn 64 (4 O) 2.75 15.0 18.8 19.2 19.3 0.35", "O 90 (In2Zn2) 2.84 -2.94 -3.48 -3.40 -3.49 0.28", "O 81 (In2Zn2) 2.90 2.56 2.56 2.47 2.59 0.55", "O 132 (In3Zn2) 2.92 -2.40 -2.16 -2.05 -2.25 0.89", "O 116 (InZn2) 3.13 3.79 3.98 3.68 4.19 0.19", "Zn 44 (4 O) 3.25 -20.5 -21.4 -21.7 -22.4 0.56", "Zn 48 (5 O) 3.49 11.4 13.3 13.6 13.7 0.56", "O 136 (InZn3) 3.49 2.28 2.24 2.11 2.32 0.09", "O 125 (In3Ga) 3.55 2.99 2.66 2.57 2.76 0.75", "Zn 67 (5 O) 3.64 16.5 14.7 15.1 -14.9 0.99", "O 76 (In4) 3.74 1.56 -1.37 -1.28 -1.44 0.82", "O 138 (In2Ga) 3.78 5.18 5.21 4.91 5.42 0.51", "O 130 (In2Zn) 3.80 5.70 5.72 5.30 6.00 0.11", "In 19 (6 O) 3.84 183 188 186 195 0.51"]}, "run_times": ["r²SCAN ground state, with core levels and field gradients, in VASP, 2 runs (162 to 163 atoms): 612 to 613 s each on 16 vCPUs (AMD EPYC, Intel Xeon).", "LAK ground state, with core levels and field gradients, in VASP (163 atoms): 772 s on 16 vCPUs (Intel Xeon).", "HSE06 ground state, with core levels and field gradients, in VASP (163 atoms): 2,771 s on 16 vCPUs (Intel Xeon)."]}